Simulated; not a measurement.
{"formula": "CuI3", "space_group": "P-1", "property": "magnetic ground state among collinear orders", "method": {"name": "r²SCAN+rVV10", "program": "dft", "known_error": "On oxides and halides that come out as metals without a U in our tests, it told rightly whether a magnet has a net moment or is an antiferromagnet in 25 of 44, and gave moments to 32 of 38 that have no magnetic order. Its competing phases and elements may have used any of our builds. Put on one zero, their energies agreed within 0.13 meV per atom in nine of ten, but about one magnetic run in fifty ended in another state."}, "notes": ["The moments are spins alone, and a site's is that within a sphere whose radius is about 0.4 of its atom's shortest bond.", "A label such as I1 counts that element's sites, in the structure's order.", "The values with spin–orbit coupling rest on a further run, with no atom moved and the spins started along c. All the others leave it out.", "r²SCAN binds monovalent Cu in halides too weakly against divalent Cu and the metal, by 0.3 to 0.5 eV for each Cu atom in our tests against measurement. So it makes the real CuCl, CuBr and CuI unstable, and halides with less Cu too stable.", "Without a U, r²SCAN+rVV10 can turn an insulating oxide or halide with moments into a metal.", "r²SCAN+rVV10 can give a metal moments that are too large, or that the real one lacks, and can choose the wrong order."], "caution": "Some of these results are doubtful; see the notes after them.", "structure": {"cell": {"a": 6.361, "b": 7.027, "c": 6.911, "alpha": 114.63, "beta": 90.49, "gamma": 103.85}, "sites": [["Cu", "2i", 0.0535, 0.3013, 0.1048], ["I", "2i", 0.1922, -0.0235, 0.7691], ["I", "2i", 0.2714, 0.6621, 0.0988], ["I", "2i", 0.288, 0.3377, 0.4388]], "relaxed_in": "r²SCAN+rVV10", "starting_structure": "a calculated one from the Alexandria database"}, "values": {"magnetic_order": "antiferromagnetic", "kind_of_order_is_decided_in_this_method": true, "net_moment_μB_per_formula_unit": 0.0, "site_moments_μB": {"Cu": [0.24, -0.24], "I1": [0.05, -0.05], "I2": [0.14, -0.14], "I3": [0.04, -0.04]}, "with_spin_orbit": {"sizes_of_spin_moments_μB": {"Cu": 0.2}}, "without_it_on_the_same_k_points": {"sizes_of_spin_moments_μB": {"Cu": 0.24}}, "list_of_orders": [{"order": "the ground state's order (spins opposed in none of the Cu–Cu pairs at 3.75 Å, none at 3.82 Å, all at 5.03 Å and all at 6.16 Å)", "energy_meV_per_magnetic_atom": -4.6}, {"order": "spins opposed in none of the Cu–Cu pairs at 3.75 Å, none at 3.82 Å, all at 5.03 Å and none at 6.16 Å", "energy_meV_per_magnetic_atom": -3.4}, {"order": "spins opposed in none of the Cu–Cu pairs at 3.75 Å, all at 3.82 Å, none at 5.03 Å and none at 6.16 Å", "energy_meV_per_magnetic_atom": -3.3}, {"order": "spins opposed in all of the Cu–Cu pairs at 3.75 Å, none at 3.82 Å, none at 5.03 Å and all at 6.16 Å", "energy_meV_per_magnetic_atom": -2.4}, {"order": "no moments", "energy_meV_per_magnetic_atom": 0}]}, "ground_state": {"method": "r²SCAN+rVV10", "program": "dft", "energy_above_hull_meV_per_atom": 38}, "notes_on_the_results": {"notes": ["By their coarse meshes of k-points, the list's energies can be several meV off.", "Spins are parallel out to 3.82 Å, and opposed in all of the Cu–Cu pairs at 5.13 Å and in all at 6.17 Å. The spins form alternating (1 0 −1) layers, 4.7 Å apart.", "This is the lowest state found from 22 collinear starts. The list's distances and energies, per Cu, are from rougher runs with fewer k-points, on the structure relaxed from parallel spins. With the two compared states relaxed and with the full k-points, this state lies 8.9 meV per Cu below the state without moments. The list leaves out further states, from −1.3 up.", "Spin–orbit coupling takes the ground state's density of states at the Fermi level from 0.12 to 0.23 per eV per atom."]}}